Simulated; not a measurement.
{"formula": "In2Ga4O9", "space_group": "P-3c1", "property": "large polarons", "method": {"name": "r²SCAN, by Fröhlich's model and Feynman's solution of it, from the band masses, the Born charges and the vibrations at Γ", "program": "dft", "known_error": "In our tests on six simple semiconductors and halides, the electrons' coupling lay within 20% of the value that follows from measurements in five (listed by Devreese, arXiv:cond-mat/0004497) and was half of it in CuCl (whose measured phonon we took from memory), and holes, edges of d or f bands and compounds of Pb, Bi or Po weren't tested."}, "notes": ["Spin–orbit coupling is left out. Where an edge is made of the levels of In, other than s levels, it can change that carrier's mass severalfold, and the other values change with the mass.", "Masses are in electron masses, at the polar phonons' energy from each band edge, and α is the Fröhlich coupling. The model leaves out short-range forces, which can trap a carrier whatever its α.", "Here k is in the reciprocal vectors of the cell that is given.", "The remaining notes are on the crystal's structure and ground state.", "The gap in r²SCAN is typically 20 to 30% too narrow, by our tests."], "structure": {"cell": {"a": 5.158, "c": 13.838}, "sites": [["In", "4c", 0, 0, 0.1397], ["Ga", "4d", "1/3", "2/3", 0.019], ["Ga", "4d", "1/3", "2/3", 0.3108], ["O", "6f", 0.6785, 0, 0.25], ["O", "12g", 0.0295, 0.3876, 0.419]], "relaxed_in": "r²SCAN", "starting_structure": "a calculated one from the Alexandria database"}, "values": {"electron_frohlich_coupling": 1.11, "electron_polaron_binding_meV": 82, "electron_polaron_mass_m_e": 0.28, "hole_frohlich_coupling": null, "hole_polaron_binding_meV": null, "hole_polaron_mass_m_e": null, "mean_longitudinal_polar_phonon_meV": 73}, "ground_state": {"method": "r²SCAN", "program": "dft", "energy_above_hull_meV_per_atom": 51, "magnetic_order": "none"}, "notes_on_the_results": {"notes": ["ε∞ is 4.20 and ε₀ is 14.6, and 1/ε∞ − 1/ε₀, as a mean over directions, is 0.169. The longitudinal polar modes that screen most lie between 47 and 82 meV.", "Electrons, at Γ: the conductivity mass is 0.23, and α uses ⟨√m⟩² = 0.23. Summed over the polar modes, α is 1.11, and with a mean phonon of 73 meV the length √(ħ/2mω) is 15.1 Å. The polaron is bound by 82.1 meV, and its mass is 0.28.", "Holes, at a point near k = (0.17, 0.17, 0): the conductivity mass is 0.88, and α uses ⟨√m⟩² = 5.1. Summed over the polar modes, α is 5.23, and with a mean phonon of 73 meV the length √(ħ/2mω) is 3.2 Å. The polaron is bound by 414 meV, and its mass is 3.1. By direction and band, the masses run from about 1.4 to 13 or more, so one mass stands for them only roughly. So heavy a carrier, with so short a length, may really be a small polaron, which this model doesn't describe. None of these numbers for the holes counts as a value, since in some directions their band turns back short of the energy at which its mass is fitted, which can make the conductivity mass several times too light, and since in r²SCAN another valley at M, or a flat stretch of the band, lies within 0.05 eV of their edge, and the model leaves that out."]}, "run_times": {"this_property": ["r²SCAN DFPT Γ-point phonons, permittivity and Born charges with their ground state (30 atoms, 54 k-points, further k-points of its own for the field's response): 84 s on 16 vCPUs (AMD EPYC).", "r²SCAN single point with band energies, 2 runs (30 atoms, 36 k-points): 27 s (bands at 56 k-points) and 53 s (bands at 197 k-points) on 16 vCPUs (Intel Xeon).", "r²SCAN single point with band energies, 3 runs (30 atoms, 36 k-points): from 16 s (bands at 1 k-point) to 21 s (bands at 7 k-points) on 4 vCPUs (Intel Xeon), summing to 57 s.", "Together these used 48 vCPU-minutes."]}}